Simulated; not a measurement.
{"formula": "C8H17NO2", "space_group": "P2_1", "property": "orbital make-up of the electronic states", "method": {"name": "r²SCAN+rVV10, with Löwdin's projections of the states", "program": "our DFT code", "known_error": "In our tests on 61 crystals, our DFT code and VASP agreed within 0.05 eV on a centre and 1 point on a share nine times in ten, but another choice of orbitals often changes a share by 10 to 60% of itself, and typically moves a centre by 0.1 eV, or by 0.3 for an early metal's d and 0.7 for a metal's p."}, "notes": ["Our DFT code projects the states on free atoms' orbitals, made orthogonal by Löwdin's method, and our own script averages over energy, so counts and shares are approximate.", "A shell's centre is the mean energy of the middle 80% of its filled states, over all its element's atoms, and its marks are the means around their 10% and 90% points. Its count includes its share of the bonds, so a formally empty shell has one too.", "What a shell has below the lowest energy that is counted, as in the 2s bands of N, O and F, is left out, so its count can be short.", "Energies are from the valence-band top, and states are counted down to −12 eV. A shell may have gaps between its marks, so its centre is a mean and needn't be a level. Weight in a distant band can pull a mark far out, and the centre too.", "The shares of the highest filled and the lowest empty state are means over any states that are degenerate with them. Those within 0.3 eV can differ, since a flatter band nearby can outweigh that state.", "The rest of the states lies in shells that aren't named, such as most elements' outer s, or in no orbital, as between the atoms.", "The remaining notes are on the crystal's structure and ground state.", "In a crystal of molecules, the gap in r²SCAN+rVV10 was typically 35 to 45% narrower than by G₀W₀ in our tests."], "values": {"filled_shells": {"C 2p": {"electrons_per_atom": 2.9, "centre_eV": -4.48, "lower_mark_eV": -7.9, "upper_mark_eV": -2.5}, "H 1s": {"electrons_per_atom": 0.7, "centre_eV": -4.79, "lower_mark_eV": -9.4, "upper_mark_eV": -2.5}, "O 2p": {"electrons_per_atom": 4.7, "centre_eV": -2.39, "lower_mark_eV": -6.2, "upper_mark_eV": -0.1}, "N 2p": {"electrons_per_atom": 3.6, "centre_eV": -6.77, "lower_mark_eV": -9.6, "upper_mark_eV": -3.0}}, "shares_within_0.3_eV_of_the_valence_band_top_percent": {"O 2p": 81, "C 2p": 10, "N 2p": 3, "H 1s": 2, "the rest": 3}, "shares_within_0.3_eV_of_the_conduction_band_bottom_percent": {"C 2p": 44, "O 2p": 28, "H 1s": 11, "N 2p": 1, "the rest": 15}, "shares_of_the_highest_filled_state_percent": {"O 2p": 75, "C 2p": 15, "N 2p": 4, "H 1s": 3, "the rest": 3}, "shares_of_the_lowest_empty_state_percent": {"C 2p": 40, "O 2p": 24, "H 1s": 15, "N 2p": 2, "the rest": 19}}, "structure": {"cell": {"a": 5.371, "b": 9.571, "c": 8.259, "beta": 101.58}, "sites": [["C", "2a", 0.0151, 0, 0.2289], ["C", "2a", 0.0671, 0.7567, 0.1342], ["C", "2a", 0.1803, 0.8703, 0.2544], ["C", "2a", 0.3403, 0.8592, 0.7287], ["C", "2a", 0.3641, 0.9072, 0.5546], ["C", "2a", 0.3584, 0.4065, 0.4674], ["C", "2a", 0.4414, 0.9716, 0.8553], ["C", "2a", 0.4753, 0.7213, 0.7792], ["H", "2a", 0.0139, 0.0415, 0.1057], ["H", "2a", 0.0183, 0.8082, 0.453], ["H", "2a", 0.0674, 0.7906, 0.0081], ["H", "2a", 0.0795, 0.0824, 0.3186], ["H", "2a", 0.1299, 0.2374, 0.8563], ["H", "2a", 0.1726, 0.6593, 0.1588], ["H", "2a", 0.1791, 0.4721, 0.764], ["H", "2a", 0.1356, 0.8477, 0.7234], ["H", "2a", 0.2792, 0.7163, 0.433], ["H", "2a", 0.2884, 0.013, 0.5363], ["H", "2a", 0.3195, 0.2355, 0.2032], ["H", "2a", 0.3742, 0.8935, 0.2403], ["H", "2a", 0.3666, 0.0744, 0.8142], ["H", "2a", 0.3516, 0.476, 0.1244], ["H", "2a", 0.39, 0.9482, 0.9738], ["H", "2a", 0.4203, 0.6395, 0.687], ["H", "2a", 0.4328, 0.6849, 0.8961], ["O", "2a", 0.2287, 0.5132, 0.4218], ["O", "2a", 0.2817, 0.296, 0.5259], ["N", "2a", 0.2048, 0.8163, 0.4278]], "relaxed_in": "r²SCAN+rVV10", "starting_structure": "a measured one from the Crystallography Open Database"}, "ground_state": {"method": "r²SCAN+rVV10", "program": "our DFT code", "energy_above_hull_meV_per_atom": 71, "magnetic_order": "none"}, "run_times": {"this_property": ["Our DFT code, r²SCAN+rVV10 single point with density of states (56 atoms, 45 k-points, 462-point k-mesh for the density of states): 1.9 min on 16 vCPUs (AMD EPYC)."]}}